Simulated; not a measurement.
{"formula": "Rb2Y2PaTe6", "space_group": "C2/m", "property": "refractive index and optical absorption", "method": {"name": "r²SCAN+rVV10 by independent particles, moved to HSE06's gap, without excitons, local fields, phonons or spin–orbit coupling", "program": "dft", "known_error": "We have no test on magnets, and in our tests on 54 other crystals with direct gaps over 1.2 eV, it missed the refractive index measured below the gap by 3% on average."}, "notes": ["Spin–orbit coupling, which is left out, splits a partly filled f shell, and may change the gap and this spectrum markedly.", "The onsets share the error of HSE06's gap. We have no test on such magnets, and in our tests on four magnetic dioxides of actinides HSE06 missed the measured gap by 0.3 eV on average.", "Coordinates of k are in the reciprocal axes of the conventional cell.", "The remaining notes are on the crystal's structure and ground state.", "Few compounds of Pa have been made, so a missing competing phase is likelier than usual.", "A partly filled 5f shell has several states in r²SCAN, and a calculation can end in one that is up to 0.1 eV per atom above the lowest, with another gap and another ranking of the magnetic orders.", "With moments on an open 5f shell, the gap in r²SCAN+rVV10 was typically one to two thirds of HSE06's in our tests, both without spin–orbit coupling, which may narrow them.", "With spin–orbit coupling a gap in r²SCAN+rVV10 is usually too narrow, so it needn't be nearer the real one than the gap without.", "r²SCAN+rVV10 can choose the wrong magnetic order, or give one to a crystal that really has none."], "caution": "Some of these results are doubtful; see the notes after them.", "values": {"refractive_index_at_long_wavelengths": 2.31, "electronic_permittivity": 5.32, "refractive_index_at_589_nm": 2.48, "refractive_index_at_589_nm_by_polarisation": {"perpendicular to the ab plane": 2.29, "along a": 2.57, "along b": 2.57}, "birefringence_at_long_wavelengths": 0.179, "birefringence_at_589_nm": 0.277, "abbe_number": null, "onset_of_direct_absorption_at_1_per_μm_eV": 2.25, "onset_above_band_gap_eV": 0.24, "onset_of_direct_absorption_at_10_per_μm_eV": 3.77, "direct_absorption_at_589_nm_per_μm": 0, "efficiency_of_an_ideal_solar_cell_0.5_μm_thick_by_direct_absorption_percent": 9.6}, "structure": {"cell": {"a": 7.673, "b": 13.297, "c": 8.985, "beta": 106.62}, "sites": [["Rb", "4g", 0, 0.1664, 0], ["Y", "4h", 0, 0.3325, 0.5], ["Pa", "2c", 0, 0, 0.5], ["Te", "4i", 0.2683, 0, 0.2989], ["Te", "8j", 0.2356, 0.1655, 0.7023]], "relaxed_in": "r²SCAN+rVV10", "starting_structure": "a calculated one from the Alexandria database"}, "ground_state": {"method": "r²SCAN+rVV10", "program": "dft", "energy_above_hull_meV_per_atom": 8, "magnetic_order": "ferromagnetic", "kind_of_order_is_decided_in_this_method": false}, "notes_on_the_results": {"notes": ["Every transition is moved up by 1.39 eV, which makes the least direct gap 2.22 eV, as in HSE06. The band gap in HSE06 is 2.01 eV, and without a phonon or the flip of a spin nothing is absorbed between the two.", "The transition across r²SCAN+rVV10's least direct gap, at the zone-boundary point k = (0, 1, 0), is weak: its Kane energy 2|p|²/m is 0.03 eV, as a mean over polarisations. The first transition at that point whose mean Kane energy is 1 eV or more lies 1.61 eV higher.", "Some polarisation reaches 1 per μm at 2.24 eV, but from 3.19 to 3.53 eV none does, and only at 3.58 eV do they all. The first polarisation lies along a and the last nearly perpendicular to the ab plane, 89° apart. In between, the strongest absorption falls back to 0.01 per μm, at 3.46 eV.", "Up to 9 eV, the mean ε₂, smoothed by 0.1 eV, has peaks of 0.36 at 2.4 eV, 10 at 4.2 eV and 7.9 at 6.5 eV.", "The mean index rises by 0.0686 from 656 to 486 nm, for an Abbe number of 21.6, which doesn't count, since the crystal absorbs at or near those wavelengths.", "Sunlight (AM1.5G) offers 14.4 mA/cm² above the band gap of 2.01 eV, of which a film 500 nm thick on a mirror, with no reflection at its front, absorbs 6.2 by direct transitions. With only the radiative loss of a perfect absorber with that gap, a film's efficiency would be 9.6%. That is as uncertain as the absorption near the edge.", "The shift exceeds the gap that it corrects, so the strength of the absorption near the edge is uncertain. Where that absorption is strong, the index is uncertain too, even at long wavelengths. In a magnet one shift for all transitions is crude, and those within an ion's own shell, which colour many such crystals, are missing. With Pa, spin–orbit coupling could lower the edge by anything from almost nothing to about 1.2 eV, and no value from this spectrum is corrected for that. If p, d or f levels of Pa and Te form a band edge, spin–orbit coupling mixes them, which can brighten a weak or forbidden transition, though not one that parity forbids, and can shrink the spread between polarisations. r²SCAN+rVV10 misplaces the f levels of Pa, so the transitions from or to them are unreliable.", "A weaker band lies below the main absorption, and the onset at 1 per μm may be either's.", "The remaining notes are on the crystal's structure and ground state.", "The ground state's moments on protactinium are the spins alone, without the orbital moments that spin–orbit coupling brings. The real moments on protactinium, and their order, may be quite different, or they may vanish.", "The magnetic order is undecided, since the lowest states are too close to rank with confidence. The spins lie 7.7 Å or more apart and hardly couple, so they would be paramagnetic at all but the lowest temperatures."]}, "run_times": {"this_property": ["HSE06 single point with band energies, 2 runs (11 atoms, 18 k-points, bands at 5 k-points, spin-polarised): 4.2 to 5.4 min each on 16 vCPUs (AMD EPYC).", "PBEsol+U single point, 2 runs (11 atoms, 8 k-points, spin-polarised): 11 to 27 s each on 4 vCPUs (AMD EPYC).", "PBEsol+U search for the lowest filling of the orbitals (11 atoms, 8 k-points, spin-polarised, light settings): 73 s on 4 vCPUs (Intel Xeon).", "r²SCAN+rVV10 single point with independent-particle optics, 2 runs (11 atoms, 100 k-points, spin-polarised): 37 s (1 k-point for the optics, 42 empty bands) and 11 min (96 empty bands, k·p interpolation between the k-points) on 16 vCPUs (AMD EPYC).", "Together these used 5.9 vCPU-hours."]}}